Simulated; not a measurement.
{"formula": "Y2Zr3Si4", "space_group": "P2_1/c", "property": "orbital make-up of the electronic states", "method": {"name": "r²SCAN, with Löwdin's projections of the states", "program": "our DFT code", "known_error": "In our tests on 61 crystals, our DFT code and VASP agreed within 0.05 eV on a centre and 1 point on a share nine times in ten, but another choice of orbitals often changes a share by 10 to 60% of itself, and typically moves a centre by 0.1 eV, or by 0.3 for an early metal's d and 0.7 for a metal's p."}, "notes": ["Our DFT code projects the states on free atoms' orbitals, made orthogonal by Löwdin's method, and our own script averages over energy, so counts and shares are approximate.", "A shell's centre is the mean energy of the middle 80% of its filled states, over all its element's atoms, and its marks are the means around their 10% and 90% points. Its count includes its share of the bonds, so a formally empty shell has one too.", "Energies are from the Fermi level, and states are counted down to −17 eV. A shell may have gaps between its marks, so its centre is a mean and needn't be a level. Weight in a distant band can pull a mark far out, and the centre too.", "Densities of states are of both spins, and are converged to about 5%, except beside narrow peaks and in dips. Those at the Fermi level are averaged over about 0.1 eV, so beside a steep edge they take in its tail.", "The rest of the states lies in shells that aren't named, such as most elements' outer s, or in no orbital, as between the atoms. Most metals' empty p shells aren't projected on, so their neighbours' counts and shares take in part of that weight.", "The d shell of Y is wide enough to take in part of the neighbours' states, so its weight in the filled states and at the Fermi level can be too high."], "values": {"filled_shells": {"Y 4d": {"electrons_per_atom": 2.2, "centre_eV": -2.06, "lower_mark_eV": -6.6, "upper_mark_eV": -0.3}, "Zr 4d": {"electrons_per_atom": 3.1, "centre_eV": -1.76, "lower_mark_eV": -5.4, "upper_mark_eV": -0.2}, "Si 3p": {"electrons_per_atom": 3.0, "centre_eV": -2.61, "lower_mark_eV": -5.0, "upper_mark_eV": -1.2}}, "states_at_the_fermi_level_per_eV_per_atom": 0.61, "mean_states_per_eV_per_atom_in_ranges_from_the_fermi_level": {"−1.5 to 0 eV": 0.61, "−0.3 to 0 eV": 0.76, "0 to 0.3 eV": 0.6, "0 to 1.5 eV": 0.4}, "shares_at_the_fermi_level_percent": {"Zr 4d": 58, "Y 4d": 26, "Si 3p": 8, "the rest": 7}, "states_at_the_fermi_level_per_eV_per_atom_of_its_element": {"Y 4d": 0.71, "Zr 4d": 1.06, "Si 3p": 0.12}}, "structure": {"cell": {"a": 7.324, "b": 7.332, "c": 7.116, "beta": 107.92}, "sites": [["Y", "4e", 0.3068, 0.1729, 0.4246], ["Zr", "2a", 0, 0, 0], ["Zr", "4e", 0.2473, 0.6809, 0.2503], ["Si", "4e", 0.0074, 0.1216, 0.6267], ["Si", "4e", 0.4184, 0.5317, 0.6275]], "relaxed_in": "r²SCAN", "starting_structure": "a calculated one from the Alexandria database"}, "ground_state": {"method": "r²SCAN", "program": "our DFT code", "energy_above_hull_meV_per_atom": 0, "magnetic_order": "none"}, "notes_on_the_results": {"notes": ["Within 1.5 eV of the Fermi level the density of states, per eV and atom and averaged over about 0.1 eV, is highest (0.94) at −0.35 eV. It stays above half of that from −0.83 to +0.47 eV. Within 1.5 eV of the Fermi level it is lowest (0.13) at −0.95 eV."]}, "run_times": {"this_property": ["Our DFT code, r²SCAN single point with density of states (18 atoms, 150 k-points, 900-point k-mesh for the density of states): 75 s on 16 vCPUs (AMD EPYC)."]}}